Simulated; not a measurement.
{"what": "The passage of one H atom through graphene with a six-atom hole (one ring) whose 6 rim atoms are replaced by O.", "series": ["Non-metal atoms through graphene with a six-atom hole (one ring) whose 6 rim atoms are replaced by O (the atom changes)", "H atoms through openings in graphene (the opening changes)"], "method": "Plane-wave PAW DFT in VASP 6.6.1, with Gaussian smearing of 0.05 eV, and a correction of the energy for the cell's dipole. Structures, and every value that names no other method, are from r²SCAN+rVV10 on a shifted 2×2 k-mesh, at its own lattice constant. Structures, paths and vibrations are on quicker settings (450 eV, coarser grids and softer datasets), and the values under energies are single points at 500 eV. At each minimum and top the next lower total moment was tried too. So was the next higher, if the free guest and the empty sheet have that much, if moments were opposed, or if the gap for turning a spin was under 1.2 eV. Where a low-lying state had two or more unpaired electrons on separate atoms, one start with those opposed was tried as well. The values of HSE06+D3(BJ), rev-vdW-DF2, RPBE+D3(0) are single points at those structures, from r²SCAN+rVV10's lowest spin state and any of another total within 0.4 eV, and not their own minima or saddles. D3 is added by the library dftd3, with no three-body term. Each value under energies includes the change that r²SCAN+rVV10 gave on a shifted 4×4 k-mesh. The periodic cell is neutral, with one guest, and the sheet free-standing, with no substrate or field. Spin is collinear, with no spin–orbit coupling. Energies are static, with no zero-point or thermal terms, except where they say so.", "search": "The learned potential PET-MAD-S 1.6 proposed the structures: it dropped the atom on up to ten spots of each face (or of one, where they're alike) and put it at 16 random places in the sheet, all within 3.4 Å of the defect's middle, and relaxed 2 ways through, of which 1 had its minima relaxed in DFT. The minima and tops given here were then relaxed in r²SCAN+rVV10, with every atom free and the cell fixed, by our own optimiser. A hop's images were roughly relaxed across it, each with a spring to its proposed place, and its saddle was then converged with no spring. A saddle's order was tested only in the guest's own vibrations. The atom was also dropped into the widest channel in r²SCAN+rVV10 itself, and straight over the potential's best landing if that lay within the sheet and no other drop had reached it. The potential disfavours an unbonded atom, so DFT also followed the way straight through the widest channel. The potential's ways were then considered only if that had a barrier of over 0.3 eV, and without their hops to or from minima over its top. The path is the lowest over all those hops, which may be joined through copies by symmetry. Hops that looked far lower than the highest weren't climbed. No path was tried on which the atom stays behind in place of one of the sheet's, or carries one away, so a lower route may exist.", "lab_check": "This kind missed its only measured barrier: r²SCAN+rVV10 gives 4.2 eV for H through flat graphene, four times the 1.0 eV that one lab infers for it (Sun et al., arXiv:1912.09220), perhaps of another process. H's binding to graphene is within 3% of a value inferred from its lifetime on graphite, and Si's bond in graphene's vacancy within 4% of its imaged length. Six of seven observed sites or moments are right. The exception is H on h-BN, which is seen on B in a thin film, and here rests unbonded. Nothing is checked for the chalcogenides, or for a barrier at a defect.", "known_errors": "The search can miss a lower path or minimum. Two random cases that were searched again, harder and from another seed, gave the same within 1 meV, which is too few to say how often. The cell's size is still untested for atoms. The other functionals are at the main one's lattice constant, so part of their spread is strain. In graphene and h-BN, RPBE gains about 0.8 eV for each Å by which the sheet's bonds lengthen in all, which can be most of a low barrier, and rev-vdW-DF2 a third of that. ", "definitions": "A minimum counts if the guest has pulled none of the sheet's atoms from its place and lies within 4.2 Å of the defect's axis, or else only where no other was found. A landing is the lowest such one that an atom dropped from that side relaxed into, which can lie within the sheet, or any lower one on the paths at over 0.5 Å from the middle on that side, if the way from there has the same top. A barrier is the path's top over that landing, so it leaves out the energy to get away again afterwards. The binding energy is the free atom's and the empty sheet's, less that of the deepest minimum that counts, which needn't lie on the path. A height is over the sheet's middle plane, as that lies about the atom. ", "empty_sheet": {"cell": "C60O6", "lattice_constant_A": 2.456, "faces_are_alike": true, "widest_straight_channel_radius_to_the_nuclei_A": 2.82, "buckling_A": 0.0, "cell_moment_muB": 0, "about": "It was relaxed from the lowest form that an earlier search, in our DFT code, had found from starts near the plain cut. One whose atoms have hopped to other sites could be lower.", "largest_move_as_the_opening_relaxed_A": 0.04}, "free_atom_moment_muB": {"r²SCAN+rVV10": 1.0, "HSE06+D3(BJ)": 1.0, "rev-vdW-DF2": 1.0, "RPBE+D3(0)": 1.0}, "outcome": "There is no barrier to give, as no path gave a reliable top. The roughly relaxed images of a path with no reliable top rise to about 1.6 eV over the upper landing, in r²SCAN+rVV10 on the quicker settings, though they may have skipped a higher point, or lie over a lower way.", "energies": {"binding_energy_eV": {"r²SCAN+rVV10": 1.56, "HSE06+D3(BJ)": 1.49, "rev-vdW-DF2": 1.59, "RPBE+D3(0)": 1.46}, "deepest_minimum_over_half_a_molecule_of_H₂_eV": {"r²SCAN+rVV10": 0.77, "HSE06+D3(BJ)": 0.77, "rev-vdW-DF2": 0.83, "RPBE+D3(0)": 0.82}, "deepest_minimum_over_an_adatom_on_the_perfect_sheet_eV": {"r²SCAN+rVV10": -0.71, "HSE06+D3(BJ)": -0.72, "rev-vdW-DF2": -0.64, "RPBE+D3(0)": -0.63}}, "agreement": {"binding_energy": "The 4 functionals span 0.13 eV (8% of r²SCAN+rVV10's value), and agree on the sign."}, "landing_from_above": {"height_A": 1.39, "nearest_neighbours_A": {"C": [1.11]}, "moment_in_the_guest's_paw_sphere_muB": 0.02, "guest_bader_charge_e": 0.07, "largest_move_of_a_sheet_atom_A": 0.42, "cell_moment_muB": {"r²SCAN+rVV10": 1.0, "HSE06+D3(BJ)": 1.0, "rev-vdW-DF2": 1.0, "RPBE+D3(0)": 1.0}}, "held_in_the_widest_channel": {"about": "In r²SCAN+rVV10 on the quicker settings, with the atom held at the height at which that is narrowest, and all else roughly relaxed on a spring. It needn't be a minimum or a saddle.", "over_the_free_atom_eV": -0.05}, "path": {"about": "From above to below, in r²SCAN+rVV10 on the quicker settings and the coarser mesh. Energies count from the landing from above, and the images' include the smearing's entropy. Images are only roughly relaxed, on springs, and can lie a few per cent over a saddle. Of two humps in a hop that mirror each other only one was climbed.", "steps": [{"minimum_eV": 0.0, "height_A": 1.39, "nearest_neighbours_A": {"C": [1.11]}}, {"hop": "it gave no reliable top"}, {"minimum_eV": 0.0, "height_A": -1.39, "nearest_neighbours_A": {"C": [1.11]}}], "crosses_this_far_from_the_axis_A": 0.0}, "structures": {"about": "Cartesian positions in Å, from r²SCAN+rVV10, of the guest and then of 24 of the sheet's atoms about its way.", "cell": [[14.737, 0.0, 0.0], [-7.368, 12.762, 0.0], [0.0, 0.0, 14.0]], "empty": ["C -1.21 3.51 0.00", "O 0.00 2.82 0.00", "C 2.43 -2.81 0.00", "O 2.45 -1.41 0.00", "O 2.45 1.41 0.00", "C 1.21 3.51 0.00", "C -6.13 0.71 0.00", "C -4.90 -2.83 0.00", "C -3.66 -3.53 0.00", "C -6.13 -0.71 0.00", "C -4.89 -1.40 0.00", "C -4.89 1.40 0.00", "C -3.65 0.70 0.00", "C -4.90 2.83 0.00", "C -1.23 -4.94 0.00", "C -2.43 -2.81 0.00", "C -1.21 -3.51 0.00", "C -3.65 -0.70 0.00", "O -2.45 -1.41 0.00", "O -2.45 1.41 0.00", "C -3.66 3.53 0.00", "C -2.43 2.81 0.00", "O 0.00 -2.82 0.00", "C 1.21 -3.51 0.00"], "landing_from_above": ["H -3.38 -0.82 1.50", "C -1.21 3.52 0.02", "O 0.00 2.83 0.03", "C 2.43 -2.81 -0.05", "O 2.45 -1.41 -0.05", "O 2.45 1.41 0.00", "C 1.21 3.51 0.02", "C -6.13 0.71 0.05", "C -4.90 -2.82 0.05", "C -3.65 -3.53 0.03", "C -6.13 -0.72 0.06", "C -4.91 -1.42 0.12", "C -4.88 1.41 0.03", "C -3.65 0.74 0.08", "C -4.90 2.84 0.00", "C -1.23 -4.94 -0.03", "C -2.43 -2.80 -0.05", "C -1.21 -3.52 -0.06", "C -3.59 -0.74 0.41", "O -2.46 -1.44 -0.22", "O -2.46 1.43 0.11", "C -3.66 3.54 0.01", "C -2.43 2.82 0.04", "O 0.00 -2.83 -0.09", "C 1.21 -3.51 -0.07"]}, "run_times": ["r²SCAN+rVV10 relaxations of the perfect sheet's unit in VASP, at eight lattice constants (2 atoms): 292 s on 8 vCPUs (AMD EPYC).", "r²SCAN+rVV10 relaxation in VASP, with any trials of other spin states, 6 runs (66 to 67 atoms): 544 to 3,674 s each on 16 vCPUs (AMD EPYC, Intel Xeon).", "a search for resting places and paths, by the learned potential PET-MAD-S 1.6 (67 atoms): 775 s on 8 vCPUs (AMD EPYC).", "r²SCAN+rVV10 relaxation of one image across its path, in VASP, 79 runs (67 atoms): 428 to 4,056 s each on 16 vCPUs (AMD EPYC, Intel Xeon).", "r²SCAN+rVV10 search for a saddle in VASP, with the guest's vibrations and any trials of other spin states there, 3 runs (67 atoms): 2,619 to 4,767 s each on 16 vCPUs (AMD EPYC, Intel Xeon).", "single points in VASP, with any trials of other spin states, by r²SCAN+rVV10, rev-vdW-DF2, RPBE+D3(0), 2 runs (66 to 67 atoms): 2,959 to 5,651 s each on 16 vCPUs (AMD EPYC).", "single points in VASP, with any trials of other spin states, by r²SCAN+rVV10, HSE06+D3(BJ), 2 runs (66 to 67 atoms): 1,606 to 2,424 s each on 32 vCPUs (AMD EPYC, Intel Xeon).", "single points in VASP, with any trials of other spin states, by r²SCAN+rVV10, rev-vdW-DF2, RPBE+D3(0), 2 runs (1 to 2 atoms): 145 to 283 s each on 8 vCPUs (AMD EPYC, Intel Xeon).", "single points in VASP, with any trials of other spin states, by r²SCAN+rVV10, HSE06+D3(BJ), 2 runs (1 to 2 atoms): 103 to 165 s each on 8 vCPUs (AMD EPYC, Intel Xeon).", "single points in VASP, with any trials of other spin states, by r²SCAN+rVV10 (1 atoms): 94 s on 8 vCPUs (AMD EPYC).", "r²SCAN+rVV10 relaxation in VASP, with any trials of other spin states (2 atoms): 126 s on 8 vCPUs (AMD EPYC)."]}